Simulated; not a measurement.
{"formula": "Cu2Sb", "space_group": "P4/nmm", "property": "Bader charges", "method": {"name": "r²SCAN, with Bader's analysis of the density", "program": "our DFT code", "known_error": "In our tests on over 100 crystals, our DFT code's and VASP's mean charges of an element differed by 0.01 e in the median, and by about 0.3 e at most, in perchlorates, where our DFT code's match a calculation with all the electrons."}, "notes": ["A Bader charge is not an oxidation state: in a salt it's usually smaller, and in an alloy it also counts how the atoms share the space.", "Our own script averages the atoms' charges, and gives any maximum of the density on a bond between two like atoms of a non-metal or metalloid to those atoms.", "Electrons between the atoms, as in an electride, count as an atom's unless the density has a maximum there.", "The values leave out spin–orbit coupling."], "structure": {"origin_choice": 2, "cell": {"a": 3.999, "c": 6.057}, "sites": [["Cu", "2a", 0.75, 0.25, 0], ["Cu", "2c", 0.25, 0.25, 0.2654], ["Sb", "2c", 0.25, 0.25, 0.7016]], "relaxed_in": "r²SCAN", "starting_structure": "a measured one from the Crystallography Open Database"}, "values": {"mean_charges_e": {"Cu": 0.01, "Sb": -0.02}, "mean_basin_volumes_Å3": {"Cu": 12.7, "Sb": 23.1}}, "ground_state": {"method": "r²SCAN", "program": "our DFT code", "energy_above_hull_meV_per_atom": 31, "magnetic_order": "none"}, "run_times": {"this_property": ["Our DFT code, r²SCAN single point with Bader charges (6 atoms, 968 k-points): 18 s on 4 vCPUs (AMD EPYC)."]}}